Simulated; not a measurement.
{"formula": "BaAsH", "space_group": "P2_1/m", "property": "effective masses", "method": {"name": "r²SCAN+rVV10 without spin–orbit coupling or phonons, as the bare bands' conductivity masses, averaged over each edge's carriers at 300 K", "program": "The DFT code and BoltzTraP2 26.3.1", "known_error": "In our tests against HSE06 with spin–orbit coupling, r²SCAN's mean masses were 8% off for the electrons of 12 semiconductors and 13% off for the holes of nine, which were mostly too light."}, "notes": ["A carrier's mass is the harmonic mean over directions.", "The distance to the next band is the least at one k-point, among the states within 0.1 eV of the edge.", "Coordinates of k are in the reciprocal axes of the conventional cell."], "caution": "The crystal's structure or ground state is in some doubt; see the notes after the results.", "values": {"electron_mass_mₑ": 0.43, "electron_masses_by_direction_mₑ": {"at 7° from the normal to the ab plane": 0.27, "along b": 0.5, "at 7° from a": 0.74}, "electron_density_of_states_mass_mₑ": 0.81, "effective_density_of_conduction_states_at_300_K_per_cm3": 1.8e+19, "conduction_bottom_at": "near k = (0.5, 0.44, 0)", "distance_to_the_next_conduction_band_eV": 0.0, "hole_mass_mₑ": 0.46, "hole_masses_by_direction_mₑ": {"along b": 0.44, "at 6° from [10−1]": 0.45, "at 16° from [101]": 0.48}, "hole_density_of_states_mass_mₑ": 0.71, "effective_density_of_valence_states_at_300_K_per_cm3": 1.5e+19, "valence_top_at": "Γ", "distance_to_the_next_valence_band_eV": 0.0}, "structure": {"cell": {"a": 4.606, "b": 5.006, "c": 6.798, "beta": 97.1}, "sites": [["Ba", "2e", 0.2441, 0.25, 0.2532], ["As", "2e", 0.2596, 0.25, 0.7573], ["H", "2e", 0.9719, 0.25, 0.6142]], "relaxed_in": "r²SCAN+rVV10", "starting_structure": "a calculated one from the Alexandria database"}, "ground_state": {"method": "r²SCAN+rVV10", "program": "dft", "energy_above_hull_meV_per_atom": 0, "magnetic_order": "none"}, "notes_on_the_results": {"notes": ["Two bands meet at the valence top, to within 5 meV.", "The remaining notes are on the crystal's structure and ground state.", "At its size, the gap in r²SCAN+rVV10 is typically 20 to 40% too narrow, by our tests, and can be under half the real one."]}, "run_times": {"this_property": ["r²SCAN+rVV10 single point with band energies, 2 runs (6 atoms, 144 k-points): 7 s (bands at 1 k-point) and 8 s (bands at 103 k-points) on 4 vCPUs (Intel Xeon).", "r²SCAN+rVV10 single point with band energies, 4 runs (6 atoms, 144 k-points): from 6 s (bands at 320 k-points) to 9 s (bands at 249 k-points) on 16 vCPUs (Intel Xeon), summing to 32 s.", "BoltzTraP2, band interpolation and Boltzmann transport (6 atoms, 4 bands, 599 irreducible k-points): 7 s on 4 vCPUs (AMD EPYC).", "Together these used 10 vCPU-minutes."]}}